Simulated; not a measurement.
{"formula": "Au2GeTe2", "space_group": "P2_1/c", "property": "effective masses", "method": {"name": "r²SCAN+rVV10 without spin–orbit coupling or phonons, as the bare bands' conductivity masses, averaged over each edge's carriers at 300 K", "program": "The DFT code and BoltzTraP2 26.3.1", "known_error": "In our tests against HSE06 with spin–orbit coupling, r²SCAN's mean masses were 8% off for the electrons of 12 semiconductors and 13% off for the holes of nine, which were mostly too light."}, "notes": ["The layers lie in the bc plane.", "A carrier's mass is the harmonic mean over directions.", "The distance to the next band is the least at one k-point, among the states within 0.1 eV of the edge.", "Spin–orbit coupling on its heavy atoms can change the masses markedly.", "Coordinates of k are in the reciprocal axes of the conventional cell.", "The remaining notes are on the crystal's structure and ground state.", "Without spin–orbit coupling, a narrow gap in r²SCAN+rVV10 of a compound of Sb, Te, Hg or Tl can be too wide as well as too narrow."], "caution": "The crystal's structure or ground state is in some doubt; see the notes after the results.", "values": {"electron_mass_mₑ": 0.47, "electron_masses_by_direction_mₑ": {"at 16° from the normal to the ab plane": 0.34, "along b": 0.52, "at 16° from a": 0.65}, "electron_mass_within_layers_mₑ": 0.43, "electron_density_of_states_mass_mₑ": 1.5, "effective_density_of_conduction_states_at_300_K_per_cm3": 4.5e+19, "conduction_bottom_at": "near k = (0.36, 0.17, 0.26)", "distance_to_the_next_conduction_band_eV": 0.12, "hole_mass_mₑ": 0.4, "hole_masses_by_direction_mₑ": {"at 2° from [101]": 0.17, "at 10° from [10−1]": 1.1, "along b": 1.1}, "hole_mass_within_layers_mₑ": 0.58, "hole_density_of_states_mass_mₑ": 1.5, "effective_density_of_valence_states_at_300_K_per_cm3": 4.7e+19, "valence_top_at": "near k = (0.09, 0, 0.39)", "distance_to_the_next_valence_band_eV": 0.0}, "structure": {"cell": {"a": 9.604, "b": 7.667, "c": 7.869, "beta": 98.36}, "sites": [["Au", "4e", -0.0275, 0.0919, 0.1615], ["Au", "4e", 0.2734, 0.0594, 0.4774], ["Ge", "4e", 0.2162, 0.7533, 0.06], ["Te", "4e", 0.1732, 0.178, 0.7506], ["Te", "4e", 0.4116, 0.7998, 0.3423]], "relaxed_in": "r²SCAN+rVV10", "starting_structure": "a calculated one from the Alexandria database"}, "ground_state": {"method": "r²SCAN+rVV10", "program": "dft", "energy_above_hull_meV_per_atom": 109, "magnetic_order": "none"}, "notes_on_the_results": {"notes": ["The remaining notes are on the crystal's structure and ground state.", "The crystal's relaxation moved far from the starting structure.", "The ground state's band edges weren't searched for again with spin–orbit coupling, so its gap with that may be too wide."]}, "run_times": {"this_property": ["r²SCAN+rVV10 single point with band energies, 7 runs (20 atoms, 40 k-points): from 13 s (bands at 38 k-points) to 93 s (bands at 320 k-points) on 16 vCPUs, summing to 7.1 min.", "BoltzTraP2, band interpolation and Boltzmann transport (20 atoms, 8 bands, 764 irreducible k-points): 20 s on 4 vCPUs (Intel Xeon).", "Together these used 1.9 vCPU-hours."]}}